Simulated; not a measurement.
{"formula": "Sc4IrGa3", "space_group": "Pmm2", "property": "relaxed structure and formation energy", "method": {"name": "r²SCAN", "program": "dft", "known_error": "On alloys and other crystals with few anions or none in our tests, it missed measured formation enthalpies by 0.05 eV per atom and volumes by 1.5% on average. Its competing phases and elements may have used any of our builds. Put on one zero, their energies agreed within 0.13 meV per atom in nine of ten, but about one magnetic run in fifty ended in another state."}, "notes": ["A learned potential took the relaxation's first steps, and DFT finished it. No distortion of lower symmetry was looked for, except any that an order of spins or orbitals brings, so the crystal may be unstable against one.", "The values with spin–orbit coupling rest on a further run, with no atom moved. All the others leave it out.", "The hull is built from a list of measured and predicted phases of these elements, in the same method. Most of those were relaxed by a learned potential and then loosely by DFT, which in a few left the potential's cell as it was.", "In our tests the cohesive energies of 22 transition metals missed by 0.4 eV per atom on average, and a compound carries its elements' errors in proportion.", "The states at the Fermi level are averaged over about 0.1 eV.", "A label such as Sc1 counts that element's sites, in the structure's order.", "The formation energy is relative to hcp Sc (ferromagnetic in r²SCAN, unlike the real metal; the moments lower that metal by about 40 meV per Sc atom), fcc Ir and α-Ga."], "values": {"formation_energy_eV_per_atom": -0.755, "energy_above_hull_meV_per_atom": 38, "cohesive_energy_eV_per_atom": 4.72, "band_gap_eV": 0.0, "states_at_fermi_level_per_eV_per_atom": 0.63, "unenhanced_sommerfeld_coefficient_mJ_per_K2_per_mol_of_atoms": 1.49, "density_g_per_cm3": 6.33, "volume_Å3_per_atom": 19.05, "magnetic_order": "none", "formation_energy_with_spin_orbit_eV_per_atom": -0.752, "band_gap_with_spin_orbit_eV": 0.0, "states_at_fermi_level_with_spin_orbit_per_eV_per_atom": 0.63, "dimensions_of_bonding": 3, "is_polar": true, "nearest_neighbours_Å": {"Ga–Ga": 2.63, "Ir–Ga": 2.68, "Sc–Ir": 2.68, "Sc–Ga": 2.78}, "neighbours": {"Sc1": "1 Ir at 2.68 Å, 6 Ga (4 at 2.88 and 2 at 3.05 Å) and 6 Sc (4 at 3.40 and 2 at 3.47 Å)", "Sc2": "7 Ga (1 at 2.78, 4 at 2.85 and 2 at 2.95 Å) and 6 Sc (2 at 3.47 and 4 at 3.53 Å)", "Sc3": "5 Ga (4 at 2.78 and 1 at 3.04 Å), 2 Ir at 2.80 Å and 8 Sc (2 at 3.47, 4 at 3.53 and 2 at 3.55 Å)", "Sc4": "4 Ir at 2.81 Å, 3 Ga (2 at 2.89 and 1 at 2.96 Å) and 8 Sc (4 at 3.40, 2 at 3.47 and 2 at 3.55 Å)", "Ir": "7 Sc (1 at 2.68, 2 at 2.80 and 4 at 2.81 Å) and 2 Ga at 2.68 Å", "Ga1": "2 Ir at 2.68 Å and 7 Sc (5 at 2.78 and 2 at 2.89 Å)", "Ga2 and Ga3": "2 Ga at 2.63 Å and 7 Sc at 2.85 to 3.05 Å"}, "shortest_distances_of_other_pairs_Å": {"Ir–Ir": 3.47}, "lowest_mixture_of_other_formulas": [{"formula": "ScGa", "space_group": "Cmcm", "share_of_atoms": 0.75, "formation_energy_eV_per_atom": -0.683, "structure_is_from": "the Materials Project"}, {"formula": "ScIr", "space_group": "Pm-3m", "share_of_atoms": 0.25, "formation_energy_eV_per_atom": -1.122, "structure_is_from": "the Materials Project"}], "energy_above_that_mixture_meV_per_atom": 38}, "structure": {"cell": {"a": 3.465, "b": 4.217, "c": 10.429}, "sites": [["Sc", "1a", 0, 0, 0], ["Sc", "1b", 0, 0.5, 0.3177], ["Sc", "1c", 0.5, 0, 0.5317], ["Sc", "1d", 0.5, 0.5, 0.8057], ["Ir", "1a", 0, 0, 0.7431], ["Ga", "1b", 0, 0.5, 0.5843], ["Ga", "1c", 0.5, 0, 0.2406], ["Ga", "1d", 0.5, 0.5, 0.0892]], "relaxed_in": "r²SCAN", "before_relaxation": {"source": "a calculated one from the Alexandria database", "space_group": "Pmm2", "cell": {"a": 3.48, "b": 4.256, "c": 10.442}, "sites": [["Sc", "1a", 0, 0, 0], ["Sc", "1b", 0, 0.5, 0.3206], ["Sc", "1c", 0.5, 0, 0.5331], ["Sc", "1d", 0.5, 0.5, 0.8077], ["Ir", "1a", 0, 0, 0.7441], ["Ga", "1b", 0, 0.5, 0.5861], ["Ga", "1c", 0.5, 0, 0.2429], ["Ga", "1d", 0.5, 0.5, 0.0898]]}}, "notes_on_the_results": {"notes": ["Another structure of this formula, one from Alexandria in space group P4/mmm, lies 8 meV per atom below the crystal. That structure has a formation energy of −0.764 eV per atom and 18.1 Å³ per atom, and is listed with 8 atoms in its primitive cell. On its own mesh of k-points, that structure's gap is zero in r²SCAN.", "No lower state came from starting with parallel or opposed spins."]}, "run_times": {"relaxation_and_ground_state": ["The learned potential PET-MAD, first guess at the structure, which DFT may not use (8 atoms): 11 s on 4 vCPUs (AMD EPYC).", "r²SCAN single point, 11 runs (8 atoms): from 10 s (200 k-points, light settings) to 35 s (560 k-points) on 4 vCPUs, summing to 4.1 min.", "r²SCAN single point, 2 runs (16 atoms, spin-polarised, light settings): 22 s (120 k-points) and 25 s (100 k-points) on 16 vCPUs (AMD EPYC).", "r²SCAN relaxation (8 atoms, 252 k-points, 6 steps): 11 s on 16 vCPUs (AMD EPYC).", "r²SCAN single point with band energies (8 atoms, 294 k-points, bands at 270 k-points): 17 s on 16 vCPUs (Intel Xeon).", "r²SCAN single point with density of states (8 atoms, 120 k-points, 960-point k-mesh for the density of states): 25 s on 4 vCPUs (AMD EPYC).", "r²SCAN+SOC single point with density of states (8 atoms, 120 k-points, 960-point k-mesh for the density of states): 43 s on 16 vCPUs (Intel Xeon).", "Together these used 50 vCPU-minutes."]}}